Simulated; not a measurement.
{"formula": "TlGdSeS", "space_group": "R3m", "property": "band gap", "method": {"name": "HSE06, without phonons or spin–orbit coupling, but for the values that name the coupling", "program": "dft", "known_error": "In our tests on 150 semiconductors to which it gave 1 to 4 eV, HSE06 missed the measured gap by 0.3 eV on average, and was up to about 1 eV too narrow in ionic ones."}, "notes": ["Whether the gap is direct is judged in the zone of the magnetic cell, which is twice as large as the crystal's primitive cell and folds its bands.", "That is with the moments along c, and is only an estimate, since a magnet's band edges may be other states in the two methods.", "The remaining notes are on the crystal's structure and ground state.", "r²SCAN+rVV10 can choose the wrong magnetic order, or give one to a crystal that really has none."], "structure": {"cell": {"a": 4.11, "c": 22.699}, "sites": [["Tl", "3a", 0, 0, 0], ["Gd", "3a", 0, 0, 0.4964], ["Se", "3a", 0, 0, 0.2364], ["S", "3a", 0, 0, 0.7668]], "relaxed_in": "r²SCAN+rVV10", "starting_structure": "a calculated one from the Open Quantum Materials Database"}, "values": {"band_gap_eV": 2.03, "gap_type": "direct", "least_direct_gap_eV": 2.03, "band_gap_with_spin_orbit_eV": 1.95}, "ground_state": {"method": "r²SCAN+rVV10", "program": "dft", "energy_above_hull_meV_per_atom": 2, "band_gap_eV": 1.65, "band_gap_with_spin_orbit_eV": 1.56, "magnetic_order": "antiferromagnetic"}, "notes_on_the_results": {"notes": ["The gap with spin–orbit coupling is HSE06's, less the 0.08 eV that the coupling takes from the gap in r²SCAN+rVV10 on this structure."]}, "run_times": {"this_property": ["HSE06 single point with band energies (8 atoms, 36 k-points, bands at 5 k-points, spin-polarised): 60 s on 16 vCPUs (Intel Xeon).", "PBEsol+U single point (8 atoms, 12 k-points, spin-polarised): 6 s on 4 vCPUs (Intel Xeon).", "HSE06 single point (8 atoms, 36 k-points, spin-polarised): 11 s on 16 vCPUs (AMD EPYC).", "Together these used 19 vCPU-minutes."]}}